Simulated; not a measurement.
{"formula": "Rb2Cu3CrF12", "space_group": "C2/m", "property": "electric field gradients and quadrupole couplings", "method": {"name": "r²SCAN+U (U = 3 eV on Cu and 1 eV on Cr)", "program": "dft", "known_error": "In our tests on 74 crystals, none a known magnet or with a U, 83 quadrupole couplings lay typically 10% from the measured ones, but small ones can be far off, and in four salts with nearly degenerate d orbitals Fe's Mössbauer splittings were mostly 1.6 to 3 times too large."}, "notes": ["The gradients are for atoms at rest. Vzz is the tensor's principal value of largest size. A coupling is the size of eQVzz/h, for the isotope's tabulated quadrupole moment Q (Stone, IAEA, INDC(NDS)-0833, 2021). A site's number counts its element's sites in the structure's order.", "The gradients are those of the magnetic state, whose order, uneven filling of the orbitals or slight distortion can give a site a gradient or an asymmetry that the structure's symmetry forbids. Where it makes a site's atoms differ, the largest is given. An NQR line leaves out the hyperfine field of that order, which would split it.", "The remaining notes are on the crystal's structure and ground state.", "In our tests on five chlorides and bromides, the gap in r²SCAN with a U was up to 1.5 eV too narrow. We have tested no fluoride, whose gap may be several eV too narrow.", "r²SCAN+U can choose the wrong magnetic order, or give one to a crystal that really has none.", "With a U, an order of the d orbitals can distort a crystal far more than it really does."], "caution": "The crystal's structure or ground state is in some doubt; see the notes after the results.", "structure": {"cell": {"a": 12.067, "b": 6.941, "c": 7.672, "beta": 121.77}, "sites": [["Rb", "4i", 0.3901, 0, 0.6703], ["Cu", "2a", 0, 0, 0], ["Cu", "4e", 0.25, 0.25, 0], ["Cr", "2c", 0, 0, 0.5], ["F", "4i", 0.0706, 0, 0.3391], ["F", "4i", 0.3258, 0, 0.0783], ["F", "8j", 0.1162, 0.1876, 0.6563], ["F", "8j", 0.125, 0.2008, 0.0747]], "relaxed_in": "r²SCAN+U (U = 3 eV on Cu and 1 eV on Cr)", "starting_structure": "a calculated one from the Alexandria database"}, "values": {"sites": {"Rb": {"Vzz_1e21_V_per_m2": 0.29, "asymmetry": 0.54, "isotope": "87Rb", "quadrupole_coupling_size_MHz": 0.948, "highest_NQR_line_MHz": 0.496}, "Cu1": {"Vzz_1e21_V_per_m2": -21.5, "asymmetry": 0.06, "Vzz_axis": "at 89° to its shortest bond (to F)", "isotope": "63Cu", "quadrupole_coupling_size_MHz": 115, "highest_NQR_line_MHz": 57.3}, "Cu2": {"Vzz_1e21_V_per_m2": -21.8, "asymmetry": 0.07, "Vzz_axis": "at 88° to its shortest bond (to F)", "isotope": "63Cu", "quadrupole_coupling_size_MHz": 116, "highest_NQR_line_MHz": 58.1}, "Cr": {"Vzz_1e21_V_per_m2": 10.7, "asymmetry": 0.03, "isotope": "53Cr", "quadrupole_coupling_size_MHz": 38.9, "highest_NQR_line_MHz": 19.4}, "F1": {"Vzz_1e21_V_per_m2": 9.41, "asymmetry": 0.58}, "F2": {"Vzz_1e21_V_per_m2": 10.2, "asymmetry": 0.71}, "F3": {"Vzz_1e21_V_per_m2": 9.16, "asymmetry": 0.21}, "F4": {"Vzz_1e21_V_per_m2": 10.8, "asymmetry": 0.62}}}, "ground_state": {"method": "r²SCAN+U", "program": "dft", "energy_above_hull_meV_per_atom": 20, "magnetic_order": "ferrimagnetic", "kind_of_order_is_decided_in_this_method": false}, "notes_on_the_results": {"notes": ["By Löwdin's projections, Cu1's d orbitals hold 9.14 electrons, and dxy + dx²−y² − (dxz + dyz)/2 − dz² is −0.76, with z along the axis of Vzz; Cu2's d orbitals hold 9.15 electrons, and dxy + dx²−y² − (dxz + dyz)/2 − dz² is −0.77, with z along the axis of Vzz. These counts move charge from anions to cations, so they compare only between sites with like neighbours, and to about 0.03 electron. A positive imbalance makes Vzz more positive, but uneven p orbitals, which aren't counted, often outweigh it.", "The remaining notes are on the crystal's structure and ground state.", "The crystal's structure is within 0.1 Å of space group R-3m.", "The crystal's relaxation began in space group R-3m with 18 atoms in the primitive cell, and didn't keep that symmetry.", "The magnetic order is undecided, since the lowest states are too close to rank with confidence.", "The electrons with a U may settle in several states, and this is the lowest that a search found in this cell."]}, "run_times": {"this_property": ["r²SCAN+U single point with electric field gradients (18 atoms, 144 k-points, spin-polarised): 31 s on 16 vCPUs (Intel Xeon).", "r²SCAN+U single point (18 atoms, 144 k-points, spin-polarised): 70 s on 16 vCPUs (Intel Xeon).", "Together these used 27 vCPU-minutes."]}}